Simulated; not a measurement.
{"material": "amorphous Zr₀.₉Si₀.₁O₂ on GaN", "family": "amorphous insulators on GaN and silicon carbide", "design": {"channel": "GaN", "host": "Zr", "guest": "Si", "share": 0.1, "nitrogen": 0}, "what": "one cell of amorphous Zr₀.₉Si₀.₁O₂", "formula": "Zr30O66Si3", "method": "Quenched from the melt with the learned potential PET-MAD, which also gave the vibrations, and relaxed with its cell in r²SCAN (our DFT code). The gap with vibrations is from one snapshot, so its difference from the gap at rest is noisy. A gap is at Γ. It passes over one filled level for every 20 anions, and up to as many empty ones that are spread over fewer than ten atoms. The optical permittivity is from r²SCAN in VASP.", "check_against_measurements": {"summary": "Barriers for holes were compared with 18 photoemission values from three groups, mostly of simple oxides on GaN. A change of insulator within one group's values was 0.63 eV off, against 1.03 eV for predicting no change, but among the metal oxides alone it was hardly better than predicting no change. Barriers for electrons failed the same check (1.6 eV off, no better than no change), and oxynitrides, the interface's own dipole and the other properties are unchecked.", "properties": {"barrier for holes": {"bar": "missed, with an error in a change of 0.63 eV, where 0.5 was allowed and predicting no change gives 1.03", "least_change_taken_as_resolved": "0.65 eV"}}, "failed": {"barrier for electrons": "an error in a change of 1.63 eV, against a bar of 0.50 and 1.60 for predicting no change"}}, "known_limit": "Against 12 measured cases on GaN and SiC, ten of this method's conduction edges were within about 0.8 eV, as often high as low. MgO's was about 3 eV too low, and that of an oxide of Al and Ti 1.5 eV too high. So a change in the barrier for electrons between insulators was no better than predicting none.", "caveats": ["By our own rule, a cell is partly crystallised if its cations' strongest Bragg peak is over half a perfect crystal's. Glassy ones have 0.15 to 0.4 of it, and some lie between.", "The hybrid's gaps of these glasses can miss those of real films by about 2 eV either way. Silica's is 9.9 eV against a measured 8.9 (Afanas'ev and Stesmans, 2000), and MgO's barriers on GaN are 2.3 eV for holes and 0.1 for electrons, against a measured 1.2 and 2.8 (Supardan and colleagues, 2019)."], "quench_ps": 14.1, "partly_crystallised": false, "density_g_cm3": 4.838, "optical_permittivity_zz": 4.181, "gap_ev": {"r2scan": 4.188, "hse06": 5.273, "dielectric_dependent_pbe0": 5.938, "dielectric_dependent_pbe0_with_vibrations": 5.692}, "cations": {"Si": {"anions_around": 4.0, "median_bond_angstrom": 1.628}, "Zr": {"anions_around": 6.367, "median_bond_angstrom": 2.11}}, "largest_force_left_ev_angstrom": 0.039, "structure_from_learned_potential": {"lattice_angstrom": [[11.028, 0.0, 0.0], [0.0, 11.028, 0.0], [0.0, 0.0, 11.028]], "sites_fractional": [["O", 0.6268, 0.5863, 0.5538], ["Zr", 0.9832, 0.5827, 0.9468], ["O", 0.8291, 0.2699, 0.2185], ["O", 0.5198, 0.1817, 0.011], ["Zr", 0.6216, 0.6463, 0.3818], ["Zr", 0.6335, 0.0474, 0.923], ["O", 0.4607, 0.2268, 0.2341], ["Zr", 0.0147, 0.5964, 0.4744], ["O", 0.6944, 0.8687, 0.9783], ["O", 0.213, 0.4528, 0.7967], ["Zr", 0.7232, 0.3959, 0.5525], ["O", 0.9625, 0.5467, 0.2959], ["O", 0.3533, 0.7294, 0.7628], ["O", 0.3209, 0.9453, 0.5857], ["O", 0.0056, 0.2111, 0.8261], ["Zr", 0.5083, 0.6862, 0.6633], ["Zr", 0.667, 0.9125, 0.1829], ["Zr", 0.4926, 0.5209, 0.12], ["O", 0.4662, 0.4433, 0.9551], ["Zr", 0.3029, 0.3526, 0.6483], ["O", 0.584, 0.6896, 0.8219], ["O", 0.8987, 0.7293, 0.0267], ["O", 0.6614, 0.0784, 0.2998], ["Si", 0.6513, 0.1047, 0.444], ["O", 0.5037, 0.9498, 0.0713], ["O", 0.3804, 0.2975, 0.8039], ["O", 0.4856, 0.5432, 0.308], ["O", 0.3449, 0.3583, 0.454], ["O", 0.3853, 0.0171, 0.2816], ["O", 0.3655, 0.1767, 0.5994], ["O", 0.2142, 0.104, 0.4171], ["O", 0.1452, 0.2603, 0.6242], ["Zr", 0.8997, 0.3053, 0.9508], ["O", 0.9349, 0.443, 0.8226], ["O", 0.084, 0.6427, 0.1152], ["O", 0.0761, 0.8665, 0.1857], ["O", 0.8804, 0.4648, 0.057], ["O", 0.6255, 0.4012, 0.7062], ["O", 0.1068, 0.431, 0.0076], ["Zr", 0.3458, 0.54, 0.4287], ["Zr", 0.2835, 0.3805, 0.9561], ["Zr", 0.3814, 0.0812, 0.1105], ["Si", 0.9273, 0.7401, 0.6681], ["O", 0.8638, 0.6745, 0.5566], ["O", 0.5787, 0.8265, 0.3276], ["O", 0.0206, 0.0242, 0.5609], ["Zr", 0.1894, 0.0764, 0.6073], ["O", 0.0726, 0.7218, 0.6349], ["Zr", 0.3767, 0.1769, 0.4003], ["Zr", 0.1223, 0.0931, 0.9357], ["O", 0.6461, 0.2487, 0.4689], ["O", 0.0293, 0.9274, 0.9331], ["O", 0.7993, 0.0327, 0.8322], ["O", 0.0019, 0.7745, 0.3885], ["O", 0.5542, 0.6804, 0.0871], ["O", 0.127, 0.4992, 0.5913], ["O", 0.9877, 0.182, 0.0645], ["Zr", 0.4112, 0.8819, 0.4237], ["Zr", 0.8604, 0.8566, 0.8939], ["O", 0.8479, 0.2517, 0.6382], ["O", 0.7554, 0.6489, 0.2469], ["O", 0.7246, 0.2704, 0.94], ["Si", 0.9695, 0.2076, 0.2127], ["O", 0.1276, 0.6818, 0.8829], ["O", 0.5128, 0.0554, 0.477], ["O", 0.8319, 0.882, 0.221], ["O", 0.8953, 0.6857, 0.8034], ["Zr", 0.8031, 0.4657, 0.229], ["Zr", 0.4889, 0.7839, 0.9459], ["O", 0.0599, 0.3204, 0.2447], ["O", 0.3272, 0.7457, 0.021], ["O", 0.2421, 0.8519, 0.3779], ["O", 0.8859, 0.8768, 0.6992], ["O", 0.4937, 0.9438, 0.8404], ["Zr", 0.4685, 0.0157, 0.675], ["O", 0.3644, 0.5363, 0.6201], ["Zr", 0.9993, 0.3589, 0.6732], ["O", 0.2554, 0.2109, 0.0159], ["Zr", 0.0873, 0.9397, 0.3537], ["O", 0.538, 0.8591, 0.6051], ["O", 0.7082, 0.4657, 0.3826], ["O", 0.2138, 0.0617, 0.7873], ["O", 0.5806, 0.1451, 0.7629], ["O", 0.7169, 0.0741, 0.0877], ["Zr", 0.1296, 0.4796, 0.1924], ["Zr", 0.2109, 0.628, 0.7273], ["Zr", 0.1622, 0.808, 0.0306], ["Zr", 0.5631, 0.3153, 0.845], ["O", 0.4323, 0.7009, 0.4664], ["Zr", 0.8663, 0.0656, 0.6563], ["O", 0.2388, 0.9823, 0.0418], ["O", 0.6385, 0.4101, 0.1467], ["O", 0.9065, 0.4458, 0.5353], ["O", 0.1865, 0.5667, 0.3569], ["O", 0.7451, 0.0348, 0.5304], ["Zr", 0.6382, 0.2206, 0.1639], ["O", 0.9932, 0.0896, 0.2909], ["Zr", 0.9349, 0.7349, 0.2174], ["O", 0.3082, 0.4642, 0.1348]]}, "structure_after_r2scan": {"lattice_angstrom": [[10.934, 0.052, -0.062], [0.052, 10.958, -0.081], [-0.062, -0.081, 11.106]], "sites_fractional": [["O", 0.6301, 0.5829, 0.5559], ["Zr", 0.9815, 0.5803, 0.9437], ["O", 0.8307, 0.2706, 0.2205], ["O", 0.5179, 0.1863, 0.0167], ["Zr", 0.6258, 0.6478, 0.3857], ["Zr", 0.6328, 0.051, 0.928], ["O", 0.4584, 0.2257, 0.2402], ["Zr", 0.014, 0.5976, 0.4708], ["O", 0.6929, 0.8717, 0.9786], ["O", 0.2146, 0.4561, 0.7947], ["Zr", 0.7187, 0.3981, 0.5509], ["O", 0.9634, 0.5446, 0.2925], ["O", 0.358, 0.7292, 0.7703], ["O", 0.3206, 0.943, 0.5839], ["O", 0.9986, 0.1998, 0.8186], ["Zr", 0.5113, 0.6858, 0.6663], ["Zr", 0.6659, 0.912, 0.1848], ["Zr", 0.4892, 0.5297, 0.1175], ["O", 0.4648, 0.4489, 0.9531], ["Zr", 0.3054, 0.3554, 0.6483], ["O", 0.5924, 0.6908, 0.8226], ["O", 0.8951, 0.7263, 0.0231], ["O", 0.6631, 0.0757, 0.3052], ["Si", 0.6502, 0.1047, 0.4482], ["O", 0.5027, 0.9497, 0.0748], ["O", 0.3782, 0.2949, 0.8053], ["O", 0.4855, 0.5501, 0.3047], ["O", 0.3454, 0.3593, 0.4549], ["O", 0.3786, 0.0177, 0.2814], ["O", 0.3653, 0.1773, 0.5996], ["O", 0.2105, 0.0983, 0.4217], ["O", 0.1464, 0.2632, 0.6266], ["Zr", 0.9006, 0.3015, 0.9468], ["O", 0.934, 0.4397, 0.821], ["O", 0.0839, 0.64, 0.1123], ["O", 0.08, 0.8643, 0.1826], ["O", 0.8792, 0.4628, 0.0544], ["O", 0.6115, 0.399, 0.7001], ["O", 0.1042, 0.4252, 0.004], ["Zr", 0.3485, 0.5414, 0.428], ["Zr", 0.2829, 0.3787, 0.9537], ["Zr", 0.3797, 0.0822, 0.1112], ["Si", 0.9243, 0.7443, 0.6645], ["O", 0.862, 0.6825, 0.5486], ["O", 0.58, 0.8269, 0.3293], ["O", 0.0165, 0.0295, 0.5748], ["Zr", 0.1884, 0.0769, 0.6101], ["O", 0.0716, 0.7269, 0.6342], ["Zr", 0.3738, 0.1755, 0.4031], ["Zr", 0.1241, 0.0863, 0.9317], ["O", 0.6383, 0.2513, 0.4658], ["O", 0.0314, 0.9212, 0.9308], ["O", 0.8002, 0.0347, 0.8421], ["O", 0.004, 0.7749, 0.3838], ["O", 0.5638, 0.6845, 0.0855], ["O", 0.1263, 0.5022, 0.5907], ["O", 0.9867, 0.1787, 0.0614], ["Zr", 0.4127, 0.8813, 0.4233], ["Zr", 0.8585, 0.8556, 0.893], ["O", 0.8422, 0.2609, 0.6367], ["O", 0.7567, 0.6507, 0.2487], ["O", 0.7251, 0.2698, 0.9339], ["Si", 0.9706, 0.2053, 0.2093], ["O", 0.1293, 0.6779, 0.8836], ["O", 0.5118, 0.0535, 0.4788], ["O", 0.834, 0.8829, 0.2168], ["O", 0.8972, 0.6851, 0.7973], ["Zr", 0.8006, 0.4669, 0.2247], ["Zr", 0.4929, 0.7841, 0.9449], ["O", 0.066, 0.3152, 0.2409], ["O", 0.3339, 0.7337, 0.0267], ["O", 0.2467, 0.8412, 0.3726], ["O", 0.8776, 0.8796, 0.7009], ["O", 0.4909, 0.947, 0.8458], ["Zr", 0.4673, 0.015, 0.6804], ["O", 0.3641, 0.5405, 0.6192], ["Zr", 0.9979, 0.3637, 0.668], ["O", 0.2538, 0.2082, 0.014], ["Zr", 0.0933, 0.9371, 0.3485], ["O", 0.5429, 0.8593, 0.614], ["O", 0.7093, 0.466, 0.38], ["O", 0.2219, 0.0585, 0.7877], ["O", 0.5808, 0.1445, 0.7661], ["O", 0.7146, 0.077, 0.0938], ["Zr", 0.1295, 0.4764, 0.1899], ["Zr", 0.2114, 0.6316, 0.7268], ["Zr", 0.1678, 0.8018, 0.0304], ["Zr", 0.5626, 0.3184, 0.8444], ["O", 0.44, 0.7014, 0.4708], ["Zr", 0.8659, 0.0741, 0.6693], ["O", 0.2417, 0.9771, 0.0372], ["O", 0.6342, 0.4113, 0.1459], ["O", 0.9049, 0.4509, 0.5333], ["O", 0.1873, 0.5631, 0.3557], ["O", 0.745, 0.0421, 0.539], ["Zr", 0.6344, 0.2215, 0.1734], ["O", 0.9949, 0.0872, 0.2868], ["Zr", 0.9356, 0.734, 0.2134], ["O", 0.3071, 0.4625, 0.1316]]}, "run_times": ["r²SCAN and HSE06 on the channel's crystal in our DFT code (4 atoms): 11 s on 16 vCPUs (Intel Xeon).", "melt, quench and vibrations of the glass with PET-MAD, 6 runs (99 atoms): 1,009 to 1,249 s each on 4 vCPUs (Intel Xeon).", "r²SCAN relaxation of the glass in our DFT code, 6 runs (99 atoms): 98 to 351 s each on 16 vCPUs (AMD EPYC, Intel Xeon).", "levels of the glass in our DFT code, once with HSE06 and twice with dielectric-dependent PBE0, 6 runs (99 atoms): 183 to 368 s each on 16 vCPUs (AMD EPYC).", "melt and quench of the insulator on the channel with PET-MAD, 10 runs (285 atoms): 648 to 1,609 s each on 16 vCPUs (AMD EPYC, Intel Xeon).", "r²SCAN relaxation of the stack in our DFT code, 10 runs (375 atoms): 331 to 1,126 s each on 16 vCPUs (AMD EPYC, Intel Xeon)."]}